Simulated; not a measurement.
{"material": "amorphous SiO₂/largely crystalline HfO₂ with an oxide layer of 50% Ga and 50% Sc, at 3.6×10¹⁴ cations/cm²", "family": "thinner and thicker dipole layers between amorphous silica and largely crystalline hafnia", "design": {"dopant": "Sc", "codopant": "Ga", "share": 50, "cations": 4}, "added_cations_1e14_per_cm2": {"Ga": 1.81, "Sc": 1.81}, "method": "Learned potentials made this structure. NEP89 quenched the two films, and PET-MAD relaxed them, and then, with every mass set to 25 u, melted the middle of the stack at 5000 K, held it at 3200 K for 4.5 ps, cooled it to 1400 K in 9 ps and then to 100 K, and relaxed it. r²SCAN at 500 eV (PAW, Γ point, dipole correction) then relaxed it for up to 12 steps, towards 0.12 eV/Å. Atoms tagged 0 stayed where the potentials put them, and those tagged 2 moved as one body. The undoped stacks' and crystalline oxides' values were calculated beforehand in the DFT code, with the same PAW files. A threshold shift is the vacuum step of a blank, which is the same stack with a layer of HfO₂, less this stack's. The blank's layer has as many cations as this one. What HSE06 adds to the blank is taken from a blank with eight. No cell was tested for whether bonds still join the silica to the hafnia.", "check_against_measurements": "At this dose the method failed its check. With La, Al and Y, mean shifts from the blank were 0.165 V off, where predicting no shift gives 0.166, though the three came out in the measured order. From the stack with no layer, which wasn't the check's zero, they were 0.05 V off. The measured values were interpolated or scaled from other doses, and the other elements and quantities are unchecked at this one. No measured shift was compared for Ga. Measured with Sc alone, in other stacks: −0.05 V for a whole film of its oxide, with fixed charge taken out (Adachi et al., ECS Transactions 11(4), 157, 2007).", "limits": "There is no silicon channel, gate metal or fixed charge, and the layer was put at the interface by hand. The potentials have no explicit long-range electrostatics. PET-MAD's energies favour large dipoles more than r²SCAN's do, so it probably exaggerates differences between layers. The slab's free faces can set its gap. The melt's height is fixed by an assumed volume for each oxide, which the added thickness mostly repeats.", "note": "This is one small glass. Its step scatters from glass to glass by 0.6 to 1.2 V, depending on the layer, so only the mean of many is a prediction. A state's shares are as the DFT code divides it among the atoms, and another division would give other shares.", "zero_of_the_shifts": "The blank only adds HfO₂ to HfO₂, which should shift nothing, yet its vacuum step lies 0.21 ± 0.05 V from that of the stack with no layer, for an unknown cause. So the zero of these shifts is unsure by about that much, and those from the blank were mostly more negative than the measured ones. This layer's mean shift is negative from the blank and positive from the stack with no layer, so the calculation doesn't show which way it moves a threshold.", "threshold_shift_of_all_cells_V": {"mean": -0.055, "standard_error": 0.077, "cells": 127, "mean_from_the_stack_with_no_layer": 0.153}, "r2SCAN": {"vacuum_step_hafnia_less_silica_eV": -1.341, "slab_gap_eV": 4.466, "highest_filled_state_shares": {"O": 0.95, "Si": 0.0, "Hf": 0.05, "Sc": 0.0, "Ga": 0.0}, "lowest_empty_state_shares": {"O": 0.35, "Si": 0.0, "Hf": 0.26, "Sc": 0.39, "Ga": 0.0}, "threshold_shift_V": -0.739, "largest_force_left_eV_per_angstrom": 0.072, "dopants": {"Ga": {"effective_coordination_number": 3.88, "oxygen_bond_angstrom": 1.864, "share_of_its_oxygens_on_Si": 0.5, "share_of_its_oxygens_on_Hf": 0.62}, "Sc": {"effective_coordination_number": 4.55, "oxygen_bond_angstrom": 2.072, "share_of_its_oxygens_on_Si": 0.5, "share_of_its_oxygens_on_Hf": 0.75}}, "Si_O_Si_bridges": 44, "oxygens_on_one_Si": 8, "O_O_bonds": 0}, "structure_from_the_learned_potentials": {"cell_angstrom": [10.5, 10.5, 28.0], "elements": "O O O O O Si O Si O O O O Si O Si O Si O Si O O O O Si O Si Si Si O Si O O O Si O Si Si O Si Si O O Si O O Si O Si O O O O O O O Si Si O O O O Si O O O O O O Si O O Si O Hf O O O O Hf Hf O O Hf O O Hf O O Hf O Hf O O O O O Hf O Hf O O O O O O O Hf O O O Hf Hf Hf O O Hf O Hf Hf O O O Hf Hf Hf O O O O O O Hf Hf Hf O O Hf O O O O O O Hf O O Sc O O Sc O O Ga Ga", "tags": "0001011101010110011000000001011011100000001011011100110001011111101111011222212112112211212122221211222212212112211212122211112221121112111112121111111111", "positions_angstrom": [[1.98, 3.914, 8.189], [7.871, 2.614, 8.307], [5.545, 5.747, 6.811], [4.687, 7.638, 10.271], [4.013, 0.08, 6.231], [2.688, 2.083, 11.824], [3.416, 3.294, 10.93], [1.286, 6.045, 11.467], [9.98, 6.447, 5.429], [6.574, 1.546, 12.872], [4.756, 4.007, 8.579], [8.89, 8.863, 11.914], [0.583, 4.335, 8.919], [6.675, 9.158, 10.628], [3.358, 7.984, 11.104], [0.914, 9.46, 9.169], [7.845, 2.907, 6.692], [2.155, 5.568, 12.775], [2.114, 10.437, 9.765], [8.814, 4.104, 6.171], [8.344, 1.584, 5.857], [6.611, 7.559, 8.488], [1.002, 4.284, 5.775], [5.262, 9.753, 6.847], [1.362, 9.98, 6.655], [8.335, 0.04, 6.379], [10.143, 5.045, 6.27], [10.036, 8.238, 12.856], [5.351, 8.254, 6.224], [7.073, 5.248, 11.192], [0.605, 9.464, 13.145], [2.798, 0.661, 8.483], [0.078, 6.937, 12.058], [7.332, 8.423, 11.941], [1.542, 2.38, 12.921], [9.176, 7.733, 6.068], [5.084, 4.227, 7.009], [10.095, 8.07, 7.364], [2.203, 3.553, 6.601], [0.196, 9.522, 7.72], [6.27, 3.27, 6.441], [4.989, 9.603, 8.434], [5.09, 1.605, 13.633], [9.394, 0.018, 7.634], [8.413, 2.18, 10.921], [4.807, 3.74, 10.179], [2.123, 1.965, 6.296], [3.014, 6.601, 13.75], [9.663, 7.89, 14.406], [5.878, 2.568, 10.56], [6.756, 10.362, 6.718], [8.835, 9.25, 5.45], [3.44, 7.826, 12.724], [6.768, 8.959, 13.363], [10.26, 2.956, 9.091], [2.582, 0.539, 6.883], [6.294, 7.138, 6.941], [3.035, 9.494, 10.677], [7.734, 7.048, 6.26], [5.51, 5.106, 10.737], [8.128, 4.64, 10.029], [7.032, 2.566, 11.71], [7.222, 4.073, 12.344], [2.231, 6.977, 10.546], [1.816, 1.16, 10.772], [10.331, 5.324, 7.872], [3.922, 1.245, 12.562], [0.749, 4.927, 10.426], [8.69, 3.117, 9.601], [4.729, 3.042, 14.201], [3.7, 4.014, 6.193], [5.737, 8.542, 9.455], [8.806, 2.32, 18.828], [1.813, 7.279, 21.043], [5.31, 0.596, 22.571], [0.062, 0.91, 20.744], [5.309, 3.403, 22.509], [1.56, 0.411, 15.112], [8.813, 2.029, 21.038], [6.957, 3.503, 18.348], [8.581, 4.801, 18.282], [1.81, 0.596, 22.566], [3.528, 3.568, 18.422], [7.102, 7.228, 16.996], [5.314, 8.656, 22.517], [5.314, 7.28, 21.047], [3.552, 10.18, 16.869], [3.653, 7.417, 17.117], [3.563, 9.945, 22.142], [1.824, 10.069, 18.673], [0.064, 9.947, 22.14], [8.858, 0.641, 14.868], [3.562, 0.911, 20.751], [8.813, 5.844, 22.568], [5.308, 5.843, 22.57], [7.066, 8.688, 20.565], [5.254, 0.894, 17.039], [0.062, 6.163, 20.748], [8.847, 0.93, 17.017], [5.399, 7.565, 18.951], [1.811, 5.843, 22.564], [3.562, 6.163, 20.748], [1.809, 3.404, 22.503], [7.062, 6.164, 20.755], [5.484, 0.608, 14.883], [3.556, 3.433, 20.553], [0.06, 4.692, 22.133], [5.416, 10.035, 18.556], [0.062, 8.684, 20.562], [1.849, 4.792, 18.577], [1.854, 0.926, 17.079], [3.558, 4.693, 22.134], [5.311, 2.029, 21.041], [0.186, 7.597, 16.92], [0.048, 2.194, 16.887], [7.064, 9.946, 22.146], [5.284, 4.796, 18.789], [1.811, 2.028, 21.035], [7.09, 8.856, 18.368], [1.816, 8.654, 22.512], [8.811, 3.405, 22.507], [0.057, 3.434, 20.55], [1.878, 6.249, 17.141], [5.293, 6.22, 17.395], [0.103, 8.945, 18.505], [5.277, 2.233, 18.828], [7.06, 3.437, 20.555], [7.062, 0.914, 20.757], [8.814, 8.656, 22.52], [2.033, 7.123, 14.99], [4.371, 5.964, 14.345], [7.06, 4.694, 22.139], [0.043, 3.61, 18.334], [3.587, 8.918, 18.461], [8.762, 10.052, 18.587], [8.817, 0.597, 22.568], [8.988, 6.375, 17.155], [1.785, 2.293, 18.829], [3.573, 2.188, 16.902], [6.269, 4.664, 16.41], [7.109, 9.982, 16.562], [3.571, 8.687, 20.561], [1.798, 7.513, 18.864], [8.814, 7.282, 21.048], [0.102, 5.093, 16.816], [3.6, 4.904, 16.731], [0.406, 0.959, 13.7], [0.058, 10.11, 16.845], [8.918, 7.499, 18.838], [0.759, 8.829, 15.198], [7.056, 2.046, 16.936], [7.299, 6.768, 11.706], [4.808, 4.445, 15.235], [7.231, 10.215, 14.612]]}, "structure_after_r2SCAN": {"cell_angstrom": [10.5, 10.5, 28.0], "elements": "O O O O O Si O Si O O O O Si O Si O Si O Si O O O O Si O Si Si Si O Si O O O Si O Si Si O Si Si O O Si O O Si O Si O O O O O O O Si Si O O O O Si O O O O O O Si O O Si O Hf O O O O Hf Hf O O Hf O O Hf O O Hf O Hf O O O O O Hf O Hf O O O O O O O Hf O O O Hf Hf Hf O O Hf O Hf Hf O O O Hf Hf Hf O O O O O O Hf Hf Hf O O Hf O O O O O O Hf O O Sc O O Sc O O Ga Ga", "tags": "0001011101010110011000000001011011100000001011011100110001011111101111011222212112112211212122221211222212212112211212122211112221121112111112121111111111", "positions_angstrom": [[1.98, 3.914, 8.189], [7.871, 2.614, 8.307], [5.545, 5.747, 6.811], [4.475, 7.468, 9.939], [4.013, 0.08, 6.231], [2.657, 2.018, 11.761], [3.388, 3.161, 10.822], [1.289, 5.986, 11.45], [9.98, 6.447, 5.429], [6.583, 1.237, 12.605], [4.756, 4.007, 8.579], [8.816, 8.543, 11.896], [0.583, 4.335, 8.919], [6.482, 8.936, 10.708], [3.3, 7.963, 10.921], [0.914, 9.46, 9.169], [7.845, 2.907, 6.692], [2.406, 5.496, 12.525], [2.107, 10.421, 9.743], [8.814, 4.104, 6.171], [8.344, 1.584, 5.857], [6.611, 7.559, 8.488], [1.002, 4.284, 5.775], [5.262, 9.753, 6.847], [1.362, 9.98, 6.655], [8.335, 0.04, 6.379], [10.143, 5.045, 6.27], [9.925, 7.928, 12.891], [5.351, 8.254, 6.224], [7.032, 5.071, 11.237], [0.492, 9.18, 13.023], [2.798, 0.661, 8.483], [0.009, 6.58, 12.217], [7.233, 8.199, 11.956], [1.552, 2.4, 12.86], [9.176, 7.733, 6.068], [5.084, 4.227, 7.009], [10.095, 8.07, 7.364], [2.203, 3.553, 6.601], [0.196, 9.522, 7.72], [6.27, 3.27, 6.441], [4.989, 9.603, 8.434], [5.093, 1.426, 13.362], [9.394, 0.018, 7.634], [8.452, 2.053, 10.836], [4.792, 3.64, 10.145], [2.123, 1.965, 6.296], [3.293, 6.525, 13.463], [9.623, 7.569, 14.464], [5.88, 2.462, 10.454], [6.756, 10.362, 6.718], [8.835, 9.25, 5.45], [3.651, 7.79, 12.49], [6.753, 8.785, 13.371], [10.26, 2.956, 9.091], [2.582, 0.539, 6.883], [6.294, 7.138, 6.941], [3.121, 9.513, 10.58], [7.734, 7.048, 6.26], [5.466, 4.968, 10.803], [8.119, 4.565, 10.067], [7.048, 2.385, 11.583], [7.216, 3.844, 12.324], [1.963, 7.151, 10.556], [1.686, 1.061, 10.807], [10.331, 5.324, 7.872], [3.859, 1.054, 12.387], [0.798, 4.87, 10.411], [8.707, 3.078, 9.586], [4.814, 2.948, 13.722], [3.7, 4.014, 6.193], [5.638, 8.455, 9.414], [9.083, 2.294, 18.333], [2.088, 7.205, 20.548], [5.585, 0.522, 22.076], [0.337, 0.835, 20.25], [5.584, 3.329, 22.014], [1.802, 0.238, 14.662], [9.088, 1.955, 20.544], [7.235, 3.52, 17.818], [8.844, 4.758, 17.561], [2.085, 0.522, 22.071], [3.785, 3.515, 17.95], [7.353, 7.173, 16.486], [5.589, 8.582, 22.022], [5.589, 7.206, 20.553], [3.787, 10.138, 16.465], [3.938, 7.369, 16.63], [3.838, 9.87, 21.648], [2.055, 10.006, 18.202], [0.339, 9.872, 21.646], [9.014, 0.628, 14.421], [3.837, 0.836, 20.256], [9.088, 5.769, 22.074], [5.583, 5.768, 22.076], [7.342, 8.614, 20.071], [5.497, 0.842, 16.716], [0.337, 6.088, 20.254], [9.081, 0.905, 16.632], [5.675, 7.472, 18.456], [2.086, 5.768, 22.069], [3.837, 6.089, 20.254], [2.084, 3.329, 22.009], [7.337, 6.09, 20.261], [5.556, 0.52, 14.627], [3.831, 3.358, 20.059], [0.335, 4.618, 21.638], [5.67, 9.941, 18.154], [0.337, 8.609, 20.068], [2.084, 4.708, 18.137], [2.111, 0.882, 16.649], [3.834, 4.619, 21.64], [5.586, 1.954, 20.547], [0.573, 7.591, 16.53], [0.301, 2.167, 16.379], [7.339, 9.872, 21.652], [5.558, 4.756, 18.279], [2.086, 1.954, 20.54], [7.362, 8.75, 17.903], [2.091, 8.58, 22.017], [9.086, 3.33, 22.012], [0.332, 3.36, 20.055], [2.17, 6.181, 16.736], [5.575, 6.18, 16.856], [0.32, 8.922, 18.062], [5.526, 2.19, 18.366], [7.336, 3.363, 20.061], [7.338, 0.84, 20.262], [9.089, 8.581, 22.026], [2.281, 7.037, 14.651], [4.667, 5.899, 14.008], [7.336, 4.619, 21.645], [0.266, 3.607, 17.795], [3.842, 8.835, 17.998], [9.004, 10.026, 18.187], [9.092, 0.523, 22.073], [9.326, 6.44, 16.421], [2.046, 2.217, 18.34], [3.824, 2.139, 16.435], [6.501, 4.546, 15.918], [7.372, 9.969, 16.193], [3.846, 8.612, 20.066], [2.122, 7.446, 18.431], [9.089, 7.208, 20.554], [0.421, 5.098, 16.289], [3.834, 4.83, 16.277], [0.441, 0.84, 13.421], [0.251, 10.088, 16.394], [9.186, 7.45, 18.266], [1.114, 8.78, 14.891], [7.291, 1.999, 16.484], [7.209, 6.56, 11.806], [5.032, 4.301, 14.81], [7.35, 10.23, 14.294]]}, "run_times": ["melt and quench of 2 cells with the learned potential PET-MAD, 64 runs (154 atoms): 1,962 to 5,348 s each on 4 vCPUs (AMD EPYC, Intel Xeon).", "r²SCAN relaxation, 128 runs (154 atoms): 89 to 797 s each on 16 vCPUs (AMD EPYC, Intel Xeon).", "HSE06 single point, 4 runs (154 atoms): 390 to 873 s each on 16 vCPUs (AMD EPYC, Intel Xeon)."]}